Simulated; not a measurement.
{"formula": "Y4AlSe3", "space_group": "Pm-3m", "property": "plasma frequency and Fermi velocity", "method": {"name": "r²SCAN", "program": "The DFT code and BoltzTraP2 26.3.1", "known_error": "In our tests on 28 metals, its plasma frequencies missed the measured ones by 13% in the median and were mostly too high, most of all in the magnets Fe and FeSn, at 1.7 and 2.6 times the measured."}, "notes": ["BoltzTraP2 interpolated the bands from 56 irreducible k-points. The sums over the Fermi surface are at 300 K, without spin–orbit coupling. The plasma frequency is Drude's, unscreened. All electrons are taken to have one mean free path λ, which isn't calculated. Correlations that make electrons heavier are left out."], "values": {"plasma_frequency_eV": 3.3, "rms_fermi_velocity_1e5_m_per_s": 6.09, "resistivity_times_mean_free_path_1e-16_ohm_m2": 30.3}, "structure": {"cell": {"a": 5.832}, "sites": [["Y", "1a", 0, 0, 0], ["Y", "3c", 0, 0.5, 0.5], ["Al", "1b", 0.5, 0.5, 0.5], ["Se", "3d", 0.5, 0, 0]], "relaxed_in": "r²SCAN", "starting_structure": "a calculated one from the Open Quantum Materials Database"}, "ground_state": {"method": "r²SCAN", "program": "dft", "energy_above_hull_meV_per_atom": 18, "magnetic_order": "none"}, "notes_on_the_results": {"notes": ["On their own k-mesh, these sums have 0.28 states per eV and atom at the Fermi level."]}, "run_times": {"this_property": ["r²SCAN single point with band energies, 2 runs (8 atoms, 256 k-points): 11 s (bands at 28 k-points) and 13 s (bands at 56 k-points) on 4 vCPUs (AMD EPYC).", "r²SCAN single point with band energies (8 atoms, 256 k-points, bands at 320 k-points): 11 s on 16 vCPUs (AMD EPYC).", "BoltzTraP2, band interpolation and Boltzmann transport, 2 runs (8 atoms, 5 bands): 3 s (28 irreducible k-points) and 4 s (56 irreducible k-points) on 4 vCPUs (AMD EPYC).", "Together these used 5.0 vCPU-minutes."]}}